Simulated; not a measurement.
{"formula": "NiNb2O6", "space_group": "Pbcn", "property": "relaxed structure and ground state", "method": {"name": "MS2", "program": "VASP 6.6.1", "in_general": "The crystal is relaxed with density functional theory in VASP, a plane-wave PAW code, using MS2, a meta-GGA functional, with spin. DFT starts from a learned potential's guess (PET-MAD or PET-OMat) where that lies near the starting structure, and from the starting structure too where the guess goes far. A few collinear magnetic orders are tried wherever a moment survives, and the relaxation keeps the starting symmetry unless such an order lowers it. All this is at 0 K, for perfectly ordered crystals, without zero-point energy, spin–orbit coupling, a Hubbard U or long-range dispersion forces. VASP gives the energies, forces and stresses, and our own optimiser moves the atoms and the cell, with the stress corrected for the finite cutoff. In our tests, runs on one structure settled in states up to 0.17 eV per atom apart, and volumes were up to 8% too small."}, "structure": {"cell": {"a": 14.034, "b": 5.679, "c": 5.005}, "sites": [["Ni", "4c", 0, 0.1527, 0.25], ["Nb", "8d", 0.1585, 0.317, 0.7438], ["O", "8d", 0.0779, 0.115, 0.9126], ["O", "8d", 0.0939, 0.3917, 0.4182], ["O", "8d", 0.244, 0.3776, 0.0738]], "relaxed_in": "MS2", "starting_structure": "a measured one from the Crystallography Open Database", "before_relaxation": {"space_group": "Pbcn", "cell": {"a": 14.032, "b": 5.687, "c": 5.033}, "sites": [["Ni", "4c", 0, 0.1554, 0.25], ["Nb", "8d", 0.1591, 0.319, 0.745], ["O", "8d", 0.079, 0.117, 0.912], ["O", "8d", 0.094, 0.391, 0.425], ["O", "8d", 0.243, 0.378, 0.078]]}}, "values": {"volume_Å3_per_atom": 11.08, "density_g_per_cm3": 5.67, "formation_energy_eV_per_atom": -2.395, "band_gap_eV": 2.39, "least_direct_gap_eV": 2.43, "magnetic_order": "antiferromagnetic", "net_spin_moment_μB_per_formula_unit": 0.0, "largest_atomic_spin_moment_μB": 1.62}, "measured": ["Measured at an unlisted temperature: a = 14.032 Å, b = 5.687 Å and c = 5.033 Å (Wichmann and Müller-Buschbaum, Zeitschrift für anorganische und allgemeine Chemie, 1983; COD 2002316). The relaxed volume is 0.7% smaller. In the measured cell, the relaxed fractional coordinates put every atom within 0.04 Å of its measured place."], "notes_on_the_results": {"notes": ["Relaxed NiNb₂O₆: space group Pbcn, 36 atoms in the primitive cell, 11.08 Å³ per atom, 5.67 g/cm³", "Neighbours: Ni has 6 O (2 at 2.02, 2 at 2.04 and 2 at 2.07 Å) [NiO₆ octahedron, angles 83 to 98°]. Nb has 6 O at 1.82 to 2.27 Å [NbO₆ octahedron, uneven bonds, angles 76 to 106°]. O1 has 1 Nb at 1.82 Å and 2 Ni at 2.02 and 2.04 Å. O2 has 2 Nb at 1.91 and 2.08 Å and 1 Ni at 2.07 Å. O3 has 3 Nb (1 at 1.95, 1 at 2.07 and 1 at 2.27 Å). The shortest Ni–Ni distance is 3.04 Å, Nb–Nb 3.25 Å and Ni–Nb 3.45 Å.", "Formation energy: −2.395 eV per atom, from ferromagnetic fcc Ni (space group Fm-3m), bcc Nb (space group Im-3m) and O₂ molecules.", "Magnetism: undecided, since the lowest states are too close to rank with confidence. One has a net moment of 2.0 μB per formula unit, and the results here are for another, which is antiferromagnetic, with no net moment. Spins are parallel out to 5.68 Å, and opposed in all of the Ni–Ni pairs at 7.53 Å and in half at 7.57 Å. The spins form alternating (100) layers, 7.0 Å apart. The moments within atomic spheres, whose radii are about 0.4 of each atom's shortest bond and so grow with it, are Ni ±1.62, O1 ±0.06 μB.", "This is the lowest state found from 12 collinear starts. On the structure relaxed from parallel spins, rougher runs with fewer k-points give the states these energies in meV per Ni, by the share of Ni–Ni pairs that are opposed: none at 3.04 Å, all at 4.67 Å, none at 5.01 Å and half at 7.53 Å, −2.5; none at 3.04 Å, none at 4.67 Å, none at 5.01 Å and half at 7.53 Å, −0.6; parallel, 0; this order (none at 3.04 Å, none at 4.67 Å, none at 5.01 Å and all at 7.53 Å), +0.1; all at 3.04 Å, none at 4.67 Å, none at 5.01 Å and half at 7.53 Å, +1.1. With the full k-points, and relaxed only where that promised a gain, this state lies 0.2 meV per Ni below parallel spins. Relaxing this order promised next to no gain, so its structure is the one to which the parallel start relaxed. The order that is lowest in the list ends 0.2 meV per Ni above this one. The gap depends on the order: in MS2 and on the same k-points, the other state, with a net moment of 2.0 μB per formula unit, has a gap that is 0.11 eV narrower. The list leaves out further states, from +0.5 up.", "Band gap (MS2): 2.39 eV, indirect, from a point near k = (0.35, 0, 0.31) to a point near k = (0, 0.17, 0). The least direct gap is 2.43 eV, at a point near k = (0.5, 0, 0.25). Here k is in the reciprocal axes of the conventional cell."]}, "run_times": {"this_calculation": ["The learned potential PET-OMat, first guess at the structure, which DFT may not use (36 atoms): 10 s on 4 vCPUs (AMD EPYC).", "VASP, MS2 single point, 6 runs (36 atoms, 12 k-points, light settings): from 8.5 min to 37 min (spin-polarised) on 4 vCPUs, summing to 2.2 h.", "VASP, MS2 single point, 14 runs (spin-polarised): from 9.3 min (36 atoms, 16 k-points, light settings) to 66 min (72 atoms, 12 k-points, light settings) on 16 vCPUs, summing to 9.2 h.", "VASP, MS2 single point, 2 runs (72 atoms, spin-polarised): 79 min (36 k-points) and 4.1 h (32 k-points) on 32 vCPUs (AMD EPYC).", "The learned potential PET-OMat, finite-difference Hessian to precondition DFT's relaxation (36 atoms): 9 s on 4 vCPUs (AMD EPYC).", "VASP, MS2 relaxation (36 atoms, 12 k-points, spin-polarised, 3 steps): 27 min on 16 vCPUs (Intel Xeon).", "VASP, MS2 single point with band energies (36 atoms, 72 k-points, bands at 118 k-points, spin-polarised): 1.7 h on 32 vCPUs (AMD EPYC).", "Together these used 390 vCPU-hours."]}}